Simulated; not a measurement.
{"material": "amorphous SiO₂/largely crystalline HfO₂ with an oxide layer of Sr, at 3.6×10¹⁴ cations/cm²", "family": "thinner and thicker dipole layers between amorphous silica and largely crystalline hafnia", "design": {"dopant": "Sr", "codopant": null, "share": 50, "cations": 4}, "added_cations_1e14_per_cm2": {"Sr": 3.63}, "method": "Learned potentials made this structure. NEP89 quenched the two films, and PET-MAD relaxed them, and then, with every mass set to 25 u, melted the middle of the stack at 5000 K, held it at 3200 K for 4.5 ps, cooled it to 1400 K in 9 ps and then to 100 K, and relaxed it. r²SCAN at 500 eV (PAW, Γ point, dipole correction) then relaxed it for up to 12 steps, towards 0.12 eV/Å. Atoms tagged 0 stayed where the potentials put them, and those tagged 2 moved as one body. The undoped stacks' and crystalline oxides' values were calculated beforehand in the DFT code, with the same PAW files. A threshold shift is the vacuum step of a blank, which is the same stack with a layer of HfO₂, less this stack's. The blank's layer has as many cations as this one. What HSE06 adds to the blank is taken from a blank with eight. No cell was tested for whether bonds still join the silica to the hafnia.", "check_against_measurements": "At this dose the method failed its check. With La, Al and Y, mean shifts from the blank were 0.165 V off, where predicting no shift gives 0.166, though the three came out in the measured order. From the stack with no layer, which wasn't the check's zero, they were 0.05 V off. The measured values were interpolated or scaled from other doses, and the other elements and quantities are unchecked at this one. Measured with Sr alone, in other stacks: the most negative of five caps of unknown dose (Kirsch et al., Applied Physics Letters, 2008), whose shifts were 0.25 to 0.6 V in size (Sivasubramani et al., VLSI Symposium 2007).", "limits": "There is no silicon channel, gate metal or fixed charge, and the layer was put at the interface by hand. The potentials have no explicit long-range electrostatics. PET-MAD's energies favour large dipoles more than r²SCAN's do, so it probably exaggerates differences between layers. The slab's free faces can set its gap. The melt's height is fixed by an assumed volume for each oxide, which the added thickness mostly repeats.", "note": "This is one small glass. Its step scatters from glass to glass by 0.6 to 1.2 V, depending on the layer, so only the mean of many is a prediction. A state's shares are as the DFT code divides it among the atoms, and another division would give other shares.", "zero_of_the_shifts": "The blank only adds HfO₂ to HfO₂, which should shift nothing, yet its vacuum step lies 0.21 ± 0.05 V from that of the stack with no layer, for an unknown cause. So the zero of these shifts is unsure by about that much, and those from the blank were mostly more negative than the measured ones.", "threshold_shift_of_all_cells_V": {"mean": -0.639, "standard_error": 0.076, "cells": 128, "mean_from_the_stack_with_no_layer": -0.425}, "r2SCAN": {"vacuum_step_hafnia_less_silica_eV": -1.712, "slab_gap_eV": 3.263, "highest_filled_state_shares": {"Si": 0.01, "O": 0.95, "Hf": 0.02, "Sr": 0.01}, "lowest_empty_state_shares": {"Si": 0.0, "O": 0.4, "Hf": 0.6, "Sr": 0.0}, "threshold_shift_V": -0.095, "largest_force_left_eV_per_angstrom": 0.621, "dopants": {"Sr": {"effective_coordination_number": 4.15, "oxygen_bond_angstrom": 2.445, "share_of_its_oxygens_on_Si": 0.71, "share_of_its_oxygens_on_Hf": 0.53}}, "Si_O_Si_bridges": 42, "oxygens_on_one_Si": 13, "O_O_bonds": 0}, "structure_from_the_learned_potentials": {"cell_angstrom": [10.5, 10.5, 28.0], "elements": "Si O O Si O O Si O O O O O O O O O O O Si Si O Si O O O O Si Si O O Si O O Si Si O Si O Si Si O O O O Si Si O O O O O O O Si Si O O O Si Si Si O O Si O O O Si O O O Si O Hf Hf O Hf O O O Hf O O Hf O O O O O O Hf Hf Hf O O O O Hf O Hf Hf O O Hf Hf O O Hf O Hf Hf O Hf O Hf O Hf O O O O O Hf O O Hf O O O Hf O O O O O O O O O O O Hf O Hf Sr Sr Sr Sr O O O O", "tags": "11011001011100100110111101100100010001010000011110010010001101101000101011122212211221222112121122221112122112222112111122112212112121122122111211111111", "positions_angstrom": [[2.901, 9.411, 11.287], [3.305, 6.558, 10.016], [6.627, 9.704, 5.55], [9.226, 1.809, 12.139], [6.861, 6.157, 12.509], [6.718, 4.893, 7.744], [4.509, 2.993, 8.457], [5.851, 2.976, 9.358], [7.6, 8.615, 7.842], [10.134, 1.419, 13.436], [3.825, 5.246, 12.394], [6.302, 9.556, 12.958], [5.556, 5.339, 5.407], [1.045, 4.351, 6.068], [3.885, 9.79, 10.038], [8.348, 3.036, 8.407], [1.243, 9.675, 5.681], [7.571, 4.689, 10.318], [0.229, 5.991, 10.952], [0.204, 8.68, 6.458], [1.381, 9.287, 10.656], [6.651, 0.087, 11.656], [3.18, 10.313, 12.603], [0.252, 7.084, 9.793], [4.457, 6.346, 7.526], [8.232, 0.498, 11.95], [3.109, 6.417, 11.648], [7.862, 9.688, 6.627], [9.864, 2.401, 6.37], [0.386, 4.542, 10.378], [4.021, 10.445, 8.567], [7.293, 3.114, 5.959], [2.915, 6.08, 5.434], [0.735, 2.984, 10.071], [3.371, 5.82, 8.589], [4.822, 3.277, 6.878], [7.117, 3.914, 8.988], [9.244, 9.208, 10.022], [1.555, 5.878, 6.323], [7.747, 6.052, 11.229], [3.652, 4.265, 9.007], [3.831, 10.454, 5.446], [1.917, 5.953, 7.904], [3.85, 1.557, 8.656], [6.113, 4.17, 6.405], [9.066, 2.465, 14.552], [6.729, 9.728, 10.242], [9.345, 6.121, 11.798], [3.429, 8.0, 12.051], [1.891, 1.73, 6.299], [5.171, 9.845, 7.585], [2.015, 2.45, 10.79], [8.015, 0.734, 7.116], [0.844, 2.901, 6.804], [6.623, 2.213, 18.714], [9.223, 9.119, 5.949], [2.683, 10.059, 7.731], [0.941, 3.118, 8.417], [0.229, 8.684, 9.646], [7.757, 8.704, 9.509], [2.395, 0.167, 6.244], [1.45, 6.309, 12.012], [5.668, 1.29, 11.686], [8.362, 2.306, 6.936], [9.898, 2.194, 10.716], [4.749, 7.971, 5.528], [0.517, 7.113, 6.066], [4.431, 6.442, 5.912], [7.557, 7.219, 10.096], [0.293, 8.938, 8.065], [8.388, 2.94, 13.042], [5.069, 9.499, 5.986], [10.433, 9.222, 16.95], [3.874, 0.534, 17.226], [9.147, 0.34, 17.257], [3.726, 9.17, 20.774], [4.843, 7.422, 21.062], [6.208, 0.419, 22.535], [4.414, 7.791, 15.101], [3.724, 5.676, 20.774], [4.841, 0.421, 21.06], [7.941, 5.662, 16.964], [2.957, 9.157, 17.023], [7.507, 9.164, 22.163], [3.726, 2.173, 20.772], [10.32, 4.022, 18.906], [8.976, 5.668, 20.774], [6.252, 2.165, 20.576], [8.651, 0.415, 22.585], [7.496, 0.829, 18.518], [9.116, 7.432, 17.105], [2.258, 9.169, 22.167], [1.226, 5.674, 18.458], [3.402, 3.923, 22.586], [2.41, 7.336, 18.592], [5.021, 4.247, 19.055], [8.651, 3.913, 22.584], [4.841, 3.924, 21.06], [8.656, 7.417, 22.591], [7.503, 2.164, 22.161], [4.518, 9.404, 13.893], [8.75, 0.978, 15.394], [2.306, 0.467, 18.648], [2.256, 2.171, 22.162], [3.808, 7.245, 16.962], [0.96, 3.921, 22.536], [8.978, 9.164, 20.774], [1.346, 9.13, 18.446], [7.495, 3.574, 18.478], [10.095, 7.416, 21.066], [10.091, 3.916, 21.061], [1.007, 9.16, 20.583], [7.506, 5.666, 22.163], [10.325, 0.326, 18.993], [6.572, 9.095, 18.55], [3.407, 7.423, 22.593], [1.219, 2.188, 18.496], [10.393, 7.41, 18.879], [4.568, 0.161, 15.372], [5.313, 2.187, 17.708], [6.254, 9.163, 20.579], [6.214, 7.417, 22.536], [3.877, 3.912, 17.469], [2.366, 3.929, 18.799], [6.21, 3.92, 22.534], [2.255, 5.672, 22.166], [10.47, 5.712, 16.854], [1.002, 2.165, 20.578], [7.814, 9.204, 16.965], [9.222, 3.99, 16.963], [6.254, 5.666, 20.578], [5.011, 10.408, 18.8], [1.004, 5.665, 20.58], [10.159, 2.128, 17.248], [7.664, 7.369, 18.759], [3.402, 0.422, 22.585], [8.975, 2.164, 20.77], [2.684, 5.53, 16.799], [0.964, 7.416, 22.542], [0.96, 0.421, 22.536], [5.232, 5.46, 16.818], [6.533, 5.624, 18.424], [5.178, 7.519, 18.521], [10.092, 0.415, 21.061], [8.753, 9.499, 13.952], [6.742, 5.411, 14.669], [0.328, 5.751, 14.342], [4.02, 2.895, 11.766], [2.777, 2.263, 16.913], [10.209, 3.585, 15.095], [9.13, 7.362, 15.102], [7.892, 3.316, 15.553]]}, "structure_after_r2SCAN": {"cell_angstrom": [10.5, 10.5, 28.0], "elements": "Si O O Si O O Si O O O O O O O O O O O Si Si O Si O O O O Si Si O O Si O O Si Si O Si O Si Si O O O O Si Si O O O O O O O Si Si O O O Si Si Si O O Si O O O Si O O O Si O Hf Hf O Hf O O O Hf O O Hf O O O O O O Hf Hf Hf O O O O Hf O Hf Hf O O Hf Hf O O Hf O Hf Hf O Hf O Hf O Hf O O O O O Hf O O Hf O O O Hf O O O O O O O O O O O Hf O Hf Sr Sr Sr Sr O O O O", "tags": "11011001011100100110111101100100010001010000011110010010001101101000101011122212211221222112121122221112122112222112111122112212112121122122111211111111", "positions_angstrom": [[2.853, 9.466, 11.237], [3.36, 6.549, 10.023], [6.627, 9.704, 5.55], [8.961, 2.213, 11.872], [6.99, 6.407, 12.362], [6.718, 4.893, 7.744], [4.509, 2.993, 8.457], [5.858, 2.955, 9.361], [7.6, 8.615, 7.842], [9.858, 1.989, 13.192], [3.899, 5.392, 12.504], [6.562, 9.664, 12.938], [5.556, 5.339, 5.407], [1.045, 4.351, 6.068], [3.876, 9.785, 10.014], [8.348, 3.036, 8.407], [1.243, 9.675, 5.681], [7.567, 4.681, 10.302], [0.398, 5.975, 10.894], [0.204, 8.68, 6.458], [1.349, 9.276, 10.623], [6.657, 0.081, 11.581], [2.98, 10.46, 12.498], [0.277, 7.058, 9.735], [4.457, 6.346, 7.526], [8.099, 0.836, 11.587], [3.179, 6.528, 11.655], [7.862, 9.688, 6.627], [9.864, 2.401, 6.37], [0.936, 4.569, 10.443], [4.021, 10.445, 8.567], [7.293, 3.114, 5.959], [2.915, 6.08, 5.434], [0.793, 2.992, 10.037], [3.371, 5.82, 8.589], [4.822, 3.277, 6.878], [7.117, 3.914, 8.988], [9.249, 9.222, 10.038], [1.555, 5.878, 6.323], [7.862, 6.06, 11.128], [3.652, 4.265, 9.007], [3.831, 10.454, 5.446], [1.917, 5.953, 7.904], [3.85, 1.557, 8.656], [6.113, 4.17, 6.405], [8.526, 2.993, 14.183], [6.712, 9.682, 10.204], [9.468, 5.945, 11.66], [3.487, 8.116, 11.976], [1.891, 1.73, 6.299], [5.171, 9.845, 7.585], [1.908, 2.119, 10.714], [8.015, 0.734, 7.116], [0.844, 2.901, 6.804], [6.124, 2.816, 18.217], [9.223, 9.119, 5.949], [2.683, 10.059, 7.731], [0.941, 3.118, 8.417], [0.214, 8.661, 9.628], [7.782, 8.69, 9.482], [2.395, 0.167, 6.244], [1.519, 6.478, 11.992], [5.377, 0.985, 11.826], [8.362, 2.306, 6.936], [9.778, 2.587, 10.544], [4.749, 7.971, 5.528], [0.517, 7.113, 6.066], [4.431, 6.442, 5.912], [7.714, 7.169, 9.949], [0.293, 8.938, 8.065], [7.908, 3.239, 12.627], [5.069, 9.499, 5.986], [9.997, 9.901, 16.406], [3.424, 1.139, 16.715], [8.638, 0.926, 16.778], [3.246, 9.775, 20.241], [4.363, 8.027, 20.53], [5.728, 1.024, 22.002], [4.303, 8.412, 14.84], [3.244, 6.28, 20.241], [4.361, 1.026, 20.527], [7.408, 6.283, 16.404], [2.491, 9.765, 16.463], [7.027, 9.769, 21.63], [3.246, 2.778, 20.239], [9.827, 4.589, 18.41], [8.496, 6.273, 20.242], [5.772, 2.77, 20.044], [8.171, 1.02, 22.052], [6.995, 1.437, 18.016], [8.662, 8.007, 16.592], [1.778, 9.774, 21.634], [0.746, 6.275, 17.956], [2.922, 4.527, 22.054], [1.921, 7.95, 18.079], [4.522, 4.851, 18.54], [8.171, 4.518, 22.051], [4.36, 4.528, 20.527], [8.176, 8.021, 22.058], [7.023, 2.769, 21.628], [4.628, 9.985, 13.615], [8.228, 1.491, 14.924], [1.84, 1.077, 18.127], [1.775, 2.776, 21.63], [3.345, 7.843, 16.49], [0.479, 4.526, 22.003], [8.497, 9.769, 20.241], [0.877, 9.76, 17.906], [6.989, 4.186, 17.986], [9.615, 8.021, 20.533], [9.611, 4.521, 20.528], [0.526, 9.764, 20.05], [7.026, 6.27, 21.63], [9.863, 0.938, 18.479], [6.085, 9.664, 18.031], [2.927, 8.028, 22.06], [0.719, 2.774, 17.959], [9.91, 8.044, 18.339], [4.421, 0.82, 14.996], [4.806, 2.802, 17.23], [5.774, 9.767, 20.046], [5.734, 8.021, 22.004], [3.366, 4.504, 16.965], [1.864, 4.526, 18.275], [5.729, 4.524, 22.002], [1.775, 6.276, 21.633], [9.942, 6.236, 16.447], [0.522, 2.77, 20.046], [7.378, 9.755, 16.501], [8.662, 4.576, 16.506], [5.773, 6.271, 20.045], [4.526, 10.995, 18.28], [0.524, 6.27, 20.048], [9.645, 2.716, 16.745], [7.152, 7.947, 18.288], [2.921, 1.027, 22.052], [8.495, 2.768, 20.238], [2.151, 6.15, 16.242], [0.484, 8.02, 22.009], [0.48, 1.026, 22.003], [4.688, 6.039, 16.344], [6.032, 6.233, 17.906], [4.677, 8.092, 18.056], [9.611, 1.02, 20.528], [9.024, 10.064, 13.65], [5.97, 5.752, 14.186], [0.074, 6.234, 14.102], [3.785, 2.77, 11.805], [2.304, 2.857, 16.356], [9.611, 4.185, 14.666], [9.059, 7.975, 14.696], [7.32, 3.789, 15.143]]}, "run_times": ["melt and quench of 2 cells with the learned potential PET-MAD, 64 runs (152 atoms): 2,214 to 6,472 s each on 4 vCPUs (AMD EPYC, Intel Xeon).", "r²SCAN relaxation, 128 runs (152 atoms): 79 to 532 s each on 16 vCPUs (AMD EPYC, Intel Xeon).", "HSE06 single point, 4 runs (152 atoms): 392 to 471 s each on 16 vCPUs (AMD EPYC)."]}